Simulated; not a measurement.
{"formula": "CaAg2CrF8", "space_group": "P2/m", "property": "magnetic ground state among collinear orders", "method": {"name": "r²SCAN+U (U = 1 eV on Cr)", "program": "dft", "known_error": "On oxides and halides with a U in our tests, it told rightly whether a magnet has a net moment or is an antiferromagnet in 158 of 184, missed measured ordered moments by 0.3 μB on average, and gave an order to 10 of 11 that really have none. Its competing phases and elements may have used any of our builds. Put on one zero, their energies agreed within 0.13 meV per atom in nine of ten, but about one magnetic run in fifty ended in another state."}, "notes": ["The moments are spins alone, and a site's is that within a sphere whose radius is about 0.4 of its atom's shortest bond.", "A label such as F1 counts that element's sites, in the structure's order."], "caution": "Some of these results are doubtful; see the notes after them.", "structure": {"cell": {"a": 4.779, "b": 6.753, "c": 5.305, "beta": 94.91}, "sites": [["Ag", "2i", 0, 0.2631, 0], ["Ca", "1g", 0.5, 0, 0.5], ["Cr", "1h", 0.5, 0.5, 0.5], ["F", "2m", 0.1119, 0, 0.237], ["F", "2n", 0.1605, 0.5, 0.2813], ["F", "4o", 0.3743, 0.2868, 0.7013]], "relaxed_in": "r²SCAN+U (U = 1 eV on Cr)", "starting_structure": "a calculated one from the Alexandria database"}, "values": {"magnetic_order": "ferrimagnetic", "kind_of_order_is_decided_in_this_method": false, "net_moment_μB_per_formula_unit": 2.0, "magnetisation_T": 0.14, "site_moments_μB": {"Ag": -0.31, "Cr": 2.38, "F1": -0.1, "F2": -0.05}, "list_of_orders": [{"order": "parallel spins on Cr with Ag opposed", "energy_meV_per_magnetic_atom": -53}, {"order": "spins opposed in all of the Cr–Cr pairs at 4.87 Å, all at 5.27 Å and none at 6.74 Å", "energy_meV_per_magnetic_atom": -52}, {"order": "spins opposed in all of the Cr–Cr pairs at 4.87 Å, none at 5.27 Å and all at 6.74 Å", "energy_meV_per_magnetic_atom": -28}, {"order": "spins opposed in none of the Cr–Cr pairs at 4.87 Å, all at 5.27 Å and all at 6.74 Å", "energy_meV_per_magnetic_atom": -27}, {"order": "parallel spins", "energy_meV_per_magnetic_atom": 0}]}, "ground_state": {"method": "r²SCAN+U", "program": "dft", "energy_above_hull_meV_per_atom": 48}, "notes_on_the_results": {"notes": ["By their coarse meshes of k-points, the list's energies can be several meV off.", "The magnetic order is undecided, since the lowest states are too close to rank with confidence. One of them has opposed spins and no net moment, and the values are for another.", "This is the lowest state found from ten collinear starts. The list's distances and energies, per Cr, are from rougher runs with fewer k-points, on the structure relaxed from parallel spins. With the two compared states relaxed and with the full k-points, the best other state whose large spins aren't parallel lies 0.9 meV per Cr higher. The gap depends on the order: in r²SCAN+U and on the same k-points, another state, with opposed spins and no net moment, has a gap that is 0.10 eV wider. The list leaves out further states, from −27 up.", "The electrons with a U may settle in several states, and this is the lowest that a search found in this cell.", "The crystal has moments on Ag, which has no U, and in our tests on such compounds so narrow a gap in r²SCAN+U was typically a seventh of HSE06's."]}}